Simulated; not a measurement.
{"formula": "Na2WCl6", "space_group": "P2_1/c", "property": "relaxed structure and formation energy", "method": {"name": "r²SCAN+U+rVV10 (U = 3 eV on W)", "program": "dft", "known_error": "On oxides and halides with a U in our tests, it missed measured formation enthalpies by 0.03 eV per atom and volumes by 2% on average. Its competing phases and elements may have used any of our builds. Put on one zero, their energies agreed within 0.13 meV per atom in nine of ten, but about one magnetic run in fifty ended in another state."}, "notes": ["A learned potential took the relaxation's first steps, and DFT finished it. No distortion of lower symmetry was looked for, except any that an order of spins or orbitals brings, so the crystal may be unstable against one.", "The values with spin–orbit coupling rest on a further run, with no atom moved and the spins started along c. All the others leave it out.", "The hull is built from a list of measured and predicted phases of these elements, in the same method. Most of those were relaxed by a learned potential and then loosely by DFT, which in a few left the potential's cell as it was.", "The energies of the metals with a U, and of O₂, F₂ and Cl₂, each have a shift that is fitted to measured formation enthalpies.", "A label such as Cl1 counts that element's sites, in the structure's order.", "The formation energy is relative to bcc Na, W's fitted energy and Cl₂'s fitted energy.", "Its gap is called direct or indirect in the zone of the magnetic cell, which is twice as large as the crystal's primitive cell and folds its bands.", "The formation energy isn't corrected for spin–orbit coupling.", "The magnetic orders were compared without spin–orbit coupling, which is strong on W, and can change which is lowest.", "r²SCAN+U+rVV10 can choose the wrong magnetic order, or give one to a crystal that really has none."], "caution": "Some of these results are doubtful; see the notes after them.", "structure": {"cell": {"a": 6.541, "b": 6.872, "c": 10.983, "beta": 121.02}, "sites": [["Na", "4e", 0.3221, 0.1047, 0.7768], ["W", "2a", 0, 0, 0], ["Cl", "4e", 0.0938, 0.0341, 0.239], ["Cl", "4e", 0.2239, 0.7059, 0.0614], ["Cl", "4e", 0.3585, 0.1859, 0.0598]], "relaxed_in": "r²SCAN+U+rVV10 (U = 3 eV on W)", "before_relaxation": {"source": "a calculated one from the Alexandria database", "space_group": "P2_1/c", "cell": {"a": 6.747, "b": 7.06, "c": 11.496, "beta": 121.51}, "sites": [["Na", "4e", 0.3184, 0.0979, 0.778], ["W", "2a", 0, 0, 0], ["Cl", "4e", 0.0823, 0.0448, 0.2272], ["Cl", "4e", 0.2284, 0.718, 0.0698], ["Cl", "4e", 0.343, 0.1831, 0.0576]]}}, "values": {"formation_energy_eV_per_atom": -1.526, "energy_above_hull_meV_per_atom": 0, "band_gap_eV": 1.77, "gap_is_direct": false, "least_direct_gap_eV": 1.8, "density_g_per_cm3": 3.47, "volume_Å3_per_atom": 23.5, "magnetic_order": "antiferromagnetic", "kind_of_order_is_decided_in_this_method": true, "net_moment_μB_per_formula_unit": 0.0, "band_gap_with_spin_orbit_eV": 1.79, "dimensions_of_bonding": 3, "is_polar": false, "nearest_neighbours_Å": {"W–Cl": 2.38, "Na–Cl": 2.78}, "neighbours": {"Na": "7 Cl at 2.78 to 3.04 Å", "W": "6 Cl (4 at 2.38 and 2 at 2.44 Å) [WCl₆ octahedron]", "Cl1": "1 W at 2.38 Å and 2 Na at 2.80 and 2.81 Å", "Cl2": "1 W at 2.38 Å and 2 Na at 2.87 and 3.00 Å", "Cl3": "1 W at 2.44 Å and 3 Na (1 at 2.78, 1 at 2.90 and 1 at 3.04 Å)"}, "shortest_distances_of_other_pairs_Å": {"Na–W": 3.8}, "lowest_mixture_of_other_formulas": [{"formula": "NaCl", "space_group": "Fm-3m", "share_of_atoms": 0.444, "formation_energy_eV_per_atom": -2.091, "structure_is_from": "the Materials Project"}, {"formula": "WCl5", "space_group": "P-1", "share_of_atoms": 0.333, "formation_energy_eV_per_atom": -0.957, "structure_is_by_analogy": true}, {"formula": "WCl3", "space_group": "R-3", "share_of_atoms": 0.222, "formation_energy_eV_per_atom": -1.085}], "energy_above_that_mixture_meV_per_atom": -36}, "notes_on_the_results": {"notes": ["Through its 7 Cl, Na shares edges with 3 Na and 3 W, and corners with 4 Na and 1 W. Through its 6 Cl, W shares edges with 6 Na, and corners with 2 Na.", "Another structure of this formula, one built by analogy with a form of K₂WCl₆, in space group Fm-3m, lies 107 meV per atom above the crystal.", "The relaxed crystal is itself among the listed phases, one from our own calculations.", "Occupations of the d shells' natural orbitals, out of 1 for each spin, with U = 3 eV on W: W, majority 0.99 × 2, 0.42, 0.37, 0.26 and minority 0.37, 0.35, 0.19, 0.14 × 2.", "The electrons with a U may settle in several states, and this is the lowest that a search found in this cell.", "The gap in r²SCAN+U+rVV10 may be too narrow, but a U on Mo or W can also open a gap in a crystal that is really a metal."]}, "run_times": {"relaxation_and_ground_state": ["The learned potential PET-MAD, first guess at the structure, which DFT may not use (18 atoms): 15 s on 4 vCPUs (AMD EPYC).", "r²SCAN+U+rVV10 single point, 17 runs (spin-polarised): from 7 s (18 atoms, 30 k-points, light settings) to 28 s (18 atoms, 96 k-points) on 16 vCPUs, summing to 4.5 min.", "r²SCAN+U+rVV10 single point (18 atoms, 24 k-points, light settings): 14 s on 4 vCPUs (Intel Xeon).", "r²SCAN+U+rVV10 search for the lowest filling of the orbitals (18 atoms, 8 k-points, spin-polarised, light settings): 7.7 min on 4 vCPUs (Intel Xeon).", "r²SCAN+U+rVV10 search for the lowest filling of the orbitals (36 atoms, 4 k-points, spin-polarised, light settings): 16 s on 16 vCPUs (AMD EPYC).", "r²SCAN+U+rVV10 relaxation (18 atoms, 24 k-points, spin-polarised, 6 steps): 39 s on 16 vCPUs (Intel Xeon).", "r²SCAN+U+rVV10 single point with band energies, 3 runs (36 atoms, spin-polarised): from 46 s (48 k-points, bands at 52 k-points) to 2.1 min (48 k-points, bands at 94 k-points) on 16 vCPUs, summing to 3.9 min.", "r²SCAN+U+rVV10+SOC single point with band energies (36 atoms, 12 k-points, bands at 12 k-points): 4.2 min on 16 vCPUs (Intel Xeon).", "Together these used 4.2 vCPU-hours."]}}